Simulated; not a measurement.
{"formula": "ZnS2", "space_group": "Pa-3", "property": "relaxed structure and ground state", "method": {"name": "r²SCAN", "program": "VASP 6.6.1", "in_general": "The crystal is relaxed with density functional theory in VASP, a plane-wave PAW code, using r²SCAN, a meta-GGA functional, with spin. DFT starts from a learned potential's guess (PET-MAD or PET-OMat) where that lies near the starting structure, and from the starting structure too where the guess goes far. A few collinear magnetic orders are tried wherever a moment survives, and the relaxation keeps the starting symmetry unless such an order lowers it. All this is at 0 K, for perfectly ordered crystals, without zero-point energy, spin–orbit coupling, a Hubbard U or long-range dispersion forces. VASP gives the energies, forces and stresses, and our own optimiser moves the atoms and the cell, with the stress corrected for the finite cutoff."}, "structure": {"cell": {"a": 5.949}, "sites": [["Zn", "4a", 0, 0, 0], ["S", "8c", 0.3995, 0.3995, 0.3995]], "relaxed_in": "r²SCAN", "starting_structure": "a calculated one from the Materials Project", "before_relaxation": {"space_group": "Pa-3", "cell": {"a": 5.945}, "sites": [["Zn", "4a", 0, 0, 0], ["S", "8c", 0.3998, 0.3998, 0.3998]]}}, "values": {"volume_Å3_per_atom": 17.54, "density_g_per_cm3": 4.09, "formation_energy_eV_per_atom": -0.512, "cohesive_energy_eV_per_atom": 2.95, "band_gap_eV": 1.82, "least_direct_gap_eV": 2.03, "magnetic_order": "none"}, "notes_on_the_results": {"notes": ["Relaxed ZnS₂: space group Pa-3, 12 atoms in the primitive cell, 17.54 Å³ per atom, 4.09 g/cm³", "Neighbours: Zn has 6 S at 2.52 Å [ZnS₆ octahedron, angles 87 to 93°]. S has 1 S at 2.07 Å and 3 Zn at 2.52 Å.", "Formation energy: −0.512 eV per atom, from hcp Zn (space group P6_3/mmc) and orthorhombic S₈ (space group Fddd).", "Magnetism: no moments survive from a start with parallel spins.", "Band gap (r²SCAN): 1.82 eV, indirect, from Γ to a point near k = (0.23, 0.23, 0.23). The least direct gap is 2.03 eV, at Γ. Here k is in the reciprocal axes of the conventional cell."]}, "run_times": {"this_calculation": ["VASP, r²SCAN single point, 2 runs (12 atoms): 64 s (3×3×3 k-mesh, spin-polarised, light settings) and 84 s (5×5×5 k-mesh) on 4 vCPUs (Intel Xeon).", "The learned potential PET-OMat, finite-difference Hessian to precondition DFT's relaxation (12 atoms): 11 s on 4 vCPUs (AMD EPYC).", "VASP, r²SCAN relaxation (12 atoms, 3×3×3 k-mesh, 3 steps): 2.2 min on 4 vCPUs (Intel Xeon).", "VASP, r²SCAN single point with band energies (12 atoms, 54 k-points, bands at 41 k-points): 3.3 min on 4 vCPUs (Intel Xeon).", "Together these used 33 vCPU-minutes."]}}